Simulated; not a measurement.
{"formula": "Nb6WFe", "space_group": "I4/mmm", "property": "orbital make-up of the electronic states", "method": {"name": "r²SCAN, with Löwdin's projections of the states", "program": "our DFT code", "known_error": "In our tests on 61 crystals, our DFT code and VASP agreed within 0.05 eV on a centre and 1 point on a share nine times in ten, but another choice of orbitals often changes a share by 10 to 60% of itself, and typically moves a centre by 0.1 eV, or by 0.3 for an early metal's d and 0.7 for a metal's p."}, "notes": ["Our DFT code projects the states on free atoms' orbitals, made orthogonal by Löwdin's method, and our own script averages over energy, so counts and shares are approximate.", "A shell's centre is the mean energy of the middle 80% of its filled states, over all its element's atoms, and its marks are the means around their 10% and 90% points. Its count includes its share of the bonds, so a formally empty shell has one too.", "Energies are from the Fermi level, and states are counted down to −12 eV, or −17 for Nb 4d and W 5d. A shell may have gaps between its marks, so its centre is a mean and needn't be a level. Weight in a distant band can pull a mark far out, and the centre too.", "Densities of states are of both spins, and are converged to about 5%, except beside narrow peaks and in dips. Those at the Fermi level are averaged over about 0.1 eV, so beside a steep edge they take in its tail.", "The rest of the states lies in shells that aren't named, such as most elements' outer s, or in no orbital, as between the atoms. Most metals' empty p shells aren't projected on, so their neighbours' counts and shares take in part of that weight.", "These states are calculated without spin–orbit coupling, which would split W 5d.", "The remaining notes are on the crystal's structure and ground state.", "r²SCAN puts the magnetic metals Cr, Fe and Co too low in energy beside many of their compounds, so one that has been made can seem unstable, most of all where that element is among its competing phases.", "r²SCAN can give a metal moments that are too large, or that the real one lacks, and can choose the wrong order."], "values": {"filled_shells": {"Nb 4d": {"electrons_per_atom": 4.3, "centre_eV": -1.89, "lower_mark_eV": -3.7, "upper_mark_eV": -0.4}, "W 5d": {"electrons_per_atom": 5.0, "centre_eV": -2.05, "lower_mark_eV": -3.7, "upper_mark_eV": -0.5}, "Fe 3d": {"electrons_per_atom": 6.7, "centre_eV": -2.12, "lower_mark_eV": -3.6, "upper_mark_eV": -0.5}}, "states_at_the_fermi_level_per_eV_per_atom": 0.75, "mean_states_per_eV_per_atom_in_ranges_from_the_fermi_level": {"−1.5 to 0 eV": 1.36, "−0.3 to 0 eV": 1.1, "0 to 0.3 eV": 0.66, "0 to 1.5 eV": 0.64}, "shares_at_the_fermi_level_percent": {"Nb 4d": 64, "Fe 3d": 9, "W 5d": 9, "the rest": 18}, "states_at_the_fermi_level_per_eV_per_atom_of_its_element": {"Nb 4d": 0.64, "W 5d": 0.53, "Fe 3d": 0.55}}, "structure": {"cell": {"a": 4.555, "c": 13.08}, "sites": [["Nb", "4e", 0, 0, 0.2481], ["Nb", "8g", 0, 0.5, 0.1201], ["W", "2a", 0, 0, 0], ["Fe", "2b", 0, 0, 0.5]], "relaxed_in": "r²SCAN", "starting_structure": "a calculated one from the Alexandria database"}, "ground_state": {"method": "r²SCAN", "program": "our DFT code", "energy_above_hull_meV_per_atom": 56, "magnetic_order": "antiferromagnetic"}, "notes_on_the_results": {"notes": ["Within 1.5 eV of the Fermi level the density of states, per eV and atom and averaged over about 0.1 eV, is highest (1.60) at −0.60 eV. Within 1.5 eV of the Fermi level it is lowest (0.42) at +1.10 eV."]}, "run_times": {"this_property": ["Our DFT code, r²SCAN single point with density of states (16 atoms, 192 k-points, 1,125-point k-mesh for the density of states, spin-polarised): 68 s on 16 vCPUs (AMD EPYC)."]}}